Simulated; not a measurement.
{"formula": "SrIrPdGe2", "space_group": "P4/nmm", "property": "plasma frequency and Fermi velocity", "method": {"name": "r²SCAN", "program": "The DFT code and BoltzTraP2 26.3.1", "known_error": "In our tests on 28 metals, its plasma frequencies missed the measured ones by 13% in the median and were mostly too high, most of all in the magnets Fe and FeSn, at 1.7 and 2.6 times the measured."}, "notes": ["BoltzTraP2 interpolated the bands from 660 irreducible k-points. The sums over the Fermi surface are at 300 K, without spin–orbit coupling. The plasma frequency is Drude's, unscreened. All electrons are taken to have one mean free path λ, which isn't calculated. Correlations that make electrons heavier are left out."], "values": {"plasma_frequency_eV": 4.2, "rms_fermi_velocity_1e5_m_per_s": 4.98, "resistivity_times_mean_free_path_1e-16_ohm_m2": 15.0, "lowest_plasma_frequency_eV": 2.94, "highest_plasma_frequency_eV": 4.71, "resistivity_times_mean_free_path_along_best_axis_1e-16_ohm_m2": 12.0, "resistivity_times_mean_free_path_along_worst_axis_1e-16_ohm_m2": 29.2}, "structure": {"origin_choice": 2, "cell": {"a": 4.442, "c": 9.8}, "sites": [["Sr", "2c", 0.25, 0.25, 0.2519], ["Ir", "2c", 0.25, 0.25, 0.623], ["Pd", "2a", 0.75, 0.25, 0], ["Ge", "2b", 0.75, 0.25, 0.5], ["Ge", "2c", 0.25, 0.25, 0.8723]], "relaxed_in": "r²SCAN", "starting_structure": "a calculated one from the Open Quantum Materials Database"}, "ground_state": {"method": "r²SCAN", "program": "dft", "energy_above_hull_meV_per_atom": 38, "magnetic_order": "none"}, "notes_on_the_results": {"notes": ["The plasma frequency is 4.71 eV in the ab plane and 2.94 along c, with a root mean square of 4.20. On their own k-mesh, these sums have 0.53 states per eV and atom at the Fermi level.", "The resistivity times λ is 12.0 × 10⁻¹⁶ Ω m² in the ab plane and 29.2 along c, with a harmonic mean of 15.0."]}, "run_times": {"this_property": ["r²SCAN single point with band energies (10 atoms, 256 k-points, bands at 50 k-points): 22 s on 4 vCPUs (AMD EPYC).", "r²SCAN single point with band energies, 6 runs (10 atoms, 256 k-points): from 9 s (bands at 270 k-points) to 22 s (bands at 660 k-points) on 16 vCPUs (AMD EPYC), summing to 94 s.", "BoltzTraP2, band interpolation and Boltzmann transport, 4 runs (10 atoms, 8 bands): from 4 s (50 irreducible k-points) to 6 s (660 irreducible k-points) on 4 vCPUs (AMD EPYC), summing to 20 s.", "Together these used 28 vCPU-minutes."]}}